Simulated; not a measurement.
{"formula": "C24H14O", "space_group": "P2_1", "property": "relaxed structure and formation energy", "method": {"name": "r²SCAN+rVV10", "program": "dft", "known_error": "On molecular and organic crystals with hydrogen in our tests, none with a Hubbard U, it put 14 formation energies 0.1 eV per atom below their measured enthalpies, and made volumes 5% too small, on average. Its competing phases and elements may have used any of our builds. Put on one zero, their energies agreed within 0.13 meV per atom in nine of ten, but about one magnetic run in fifty ended in another state."}, "notes": ["The hull is built from a list of measured and predicted phases of these elements, in the same method. Most of those were relaxed by a learned potential and then loosely by DFT, which in a few left the potential's cell as it was.", "The formation energy leaves out zero-point energy, which matters with so much hydrogen.", "The cohesive energy is relative to free atoms, and not to free molecules.", "An organic compound can lie far above the hull and still keep, since its bonds change only over high barriers.", "The groups are judged by their atoms' distances, and leave out bonds to metals.", "A label such as C1 counts that element's sites, in the structure's order.", "The formation energy is relative to graphite, H₂ molecules and O₂ molecules.", "Our list of phases has no other structure of this formula, so none was compared.", "In a crystal of molecules, the gap in r²SCAN+rVV10 was typically 35 to 45% narrower than by G₀W₀ in our tests."], "structure": {"cell": {"a": 11.006, "b": 4.86, "c": 13.529, "beta": 101.01}, "sites": [["C", "2a", 0.0031, 0.0021, 0.3024], ["C", "2a", 0.0199, 0.5, 0.1075], ["C", "2a", 0.0236, 0.164, 0.8228], ["C", "2a", 0.0591, 0.8578, 0.2317], ["C", "2a", 0.079, 0.192, 0.3622], ["C", "2a", 0.1245, 0.3953, 0.7105], ["C", "2a", 0.1416, 0.5358, 0.0911], ["C", "2a", 0.1394, 0.1916, 0.7856], ["C", "2a", 0.1802, 0.8958, 0.2161], ["C", "2a", 0.2017, 0.2387, 0.3465], ["C", "2a", 0.2203, 0.7311, 0.1428], ["C", "2a", 0.2208, 0.6828, 0.5923], ["C", "2a", 0.2261, 0.4668, 0.663], ["C", "2a", 0.2516, 0.0982, 0.2762], ["C", "2a", 0.254, 0.0496, 0.8165], ["C", "2a", 0.2715, 0.8504, 0.8936], ["C", "2a", 0.3188, 0.7414, 0.5457], ["C", "2a", 0.3393, 0.3164, 0.6892], ["C", "2a", 0.354, 0.1087, 0.7671], ["C", "2a", 0.3817, 0.7115, 0.9211], ["C", "2a", 0.4274, 0.5864, 0.5683], ["C", "2a", 0.4364, 0.3792, 0.6388], ["C", "2a", 0.4656, 0.9632, 0.7968], ["C", "2a", 0.4799, 0.7682, 0.872], ["H", "2a", 0.0349, 0.8411, 0.9356], ["H", "2a", 0.1063, 0.4537, 0.4704], ["H", "2a", 0.1389, 0.8099, 0.5763], ["H", "2a", 0.1731, 0.4043, 0.0362], ["H", "2a", 0.1969, 0.804, 0.9322], ["H", "2a", 0.2561, 0.3933, 0.3933], ["H", "2a", 0.313, 0.757, 0.1278], ["H", "2a", 0.3109, 0.9094, 0.4921], ["H", "2a", 0.3456, 0.1403, 0.2671], ["H", "2a", 0.3927, 0.5576, 0.9801], ["H", "2a", 0.4331, 0.1588, 0.1065], ["H", "2a", 0.4572, 0.5038, 0.2399], ["H", "2a", 0.5048, 0.6304, 0.5318], ["H", "2a", 0.4781, 0.7633, 0.3442], ["O", "2a", 0.0406, 0.3349, 0.4358]], "relaxed_in": "r²SCAN+rVV10", "before_relaxation": {"source": "a measured one from the Crystallography Open Database", "space_group": "P2_1", "cell": {"a": 11.113, "b": 4.927, "c": 13.773, "beta": 101.31}, "sites": [["C", "2a", 0.0003, 0, 0.3011], ["C", "2a", 0.0169, 0.522, 0.1088], ["C", "2a", 0.0258, 0.172, 0.8232], ["C", "2a", 0.0562, 0.868, 0.2316], ["C", "2a", 0.0754, 0.194, 0.3604], ["C", "2a", 0.126, 0.399, 0.7112], ["C", "2a", 0.1399, 0.558, 0.0934], ["C", "2a", 0.1419, 0.201, 0.7863], ["C", "2a", 0.177, 0.898, 0.2181], ["C", "2a", 0.1973, 0.237, 0.3471], ["C", "2a", 0.2163, 0.742, 0.1444], ["C", "2a", 0.2204, 0.676, 0.5931], ["C", "2a", 0.2287, 0.474, 0.6648], ["C", "2a", 0.2474, 0.11, 0.2786], ["C", "2a", 0.2538, 0.058, 0.8152], ["C", "2a", 0.2731, 0.861, 0.8932], ["C", "2a", 0.3187, 0.736, 0.5483], ["C", "2a", 0.3374, 0.322, 0.6896], ["C", "2a", 0.3532, 0.109, 0.7677], ["C", "2a", 0.3807, 0.727, 0.9205], ["C", "2a", 0.4244, 0.581, 0.5695], ["C", "2a", 0.4342, 0.384, 0.6389], ["C", "2a", 0.4634, 0.966, 0.796], ["C", "2a", 0.4775, 0.782, 0.8711], ["H", "2a", 0.0351, 0.8916, 0.9293], ["H", "2a", 0.0929, 0.4315, 0.4635], ["H", "2a", 0.1459, 0.7738, 0.5744], ["H", "2a", 0.1682, 0.4477, 0.0458], ["H", "2a", 0.2081, 0.8224, 0.9268], ["H", "2a", 0.2463, 0.3646, 0.3892], ["H", "2a", 0.2962, 0.7669, 0.1309], ["H", "2a", 0.3134, 0.8832, 0.5031], ["H", "2a", 0.3275, 0.1558, 0.2697], ["H", "2a", 0.3909, 0.598, 0.9726], ["H", "2a", 0.4465, 0.1901, 0.1095], ["H", "2a", 0.471, 0.4975, 0.2377], ["H", "2a", 0.4897, 0.6127, 0.5356], ["H", "2a", 0.4916, 0.7831, 0.3455], ["O", "2a", 0.0364, 0.33, 0.4345]]}}, "values": {"formation_energy_eV_per_atom": -0.014, "energy_above_hull_meV_per_atom": 167, "cohesive_energy_eV_per_atom": 5.67, "band_gap_eV": 2.1, "gap_is_direct": false, "least_direct_gap_eV": 2.14, "density_g_per_cm3": 1.49, "volume_Å3_per_atom": 9.11, "magnetic_order": "none", "covalent_groups_of_non_metals_per_formula_unit": {"C24H14O": 1}, "dimensions_of_bonding": 0, "is_polar": true, "nearest_neighbours_Å": {"H–O": 0.97, "C–H": 1.08, "C–O": 1.35, "C–C": 1.37}, "neighbours": {"C1, C3, C4, C8, C9, C13, C15, C18 and C19": "3 C at 1.39 to 1.48 Å", "C2, C7, C10, C11, C12, C14, C16, C17, C20, C21, C22, C23 and C24": "1 H at 1.08 to 1.09 Å and 2 C at 1.37 to 1.42 Å (C–C–C 119 to 123°)", "C5": "1 O at 1.35 Å and 2 C at 1.39 and 1.42 Å", "C6": "3 C (1 at 1.41, 1 at 1.44 and 1 at 1.48 Å)", "H1, H3, H4, H5, H6, H7, H8, H9, H10, H11, H12, H13 and H14": "1 C at 1.08 to 1.09 Å", "H2": "1 O at 0.97 Å", "O": "1 H at 0.97 Å and 1 C at 1.35 Å"}, "lowest_mixture_of_other_formulas": [{"formula": "C", "share_of_atoms": 0.538}, {"formula": "CH4", "space_group": "I-43m", "share_of_atoms": 0.385, "formation_energy_eV_per_atom": -0.258, "structure_is_from": "the Materials Project"}, {"formula": "H2O", "space_group": "R-3", "share_of_atoms": 0.077, "formation_energy_eV_per_atom": -1.067, "structure_is_from": "the Materials Project"}], "energy_above_that_mixture_meV_per_atom": 167}, "measured": ["Measured at 93 K: a = 11.113 Å, b = 4.927 Å, c = 13.773 Å and β = 101.31° (Ogawa et al., Organic letters, 2017; COD 1546470). The relaxed volume is 3.9% smaller. In the measured cell, the relaxed fractional coordinates put every atom but H within 0.09 Å of its measured place, and every H within 0.24 Å. A measured place of H is often rough, above all where it was found with X-rays, which hardly see H and put it too near the atom that it is bonded to."], "notes_on_the_results": {"notes": ["DFT reaches this structure both by itself and after a learned potential has taken the relaxation's first steps. No distortion of lower symmetry was looked for, except any that an order of spins or orbitals brings, so the crystal may be unstable against one.", "The strongest bonds, judged by their lengths, form separate C₂₄H₁₄O groups, and the shortest contact between those is C–H at 2.18 Å. Between atoms other than H it is C–O at 3.11 Å.", "No moments survive from a start with parallel spins.", "The band gap is indirect, from a point near k = (0.08, 0.36, 0) to the zone-boundary point k = (0.5, 0, −0.5). The least direct gap lies at a point near k = (0.17, 0, 0.33). Here k is in the reciprocal axes of the conventional cell."]}, "run_times": {"relaxation_and_ground_state": ["The learned potential PET-MAD, first guess at the structure, which DFT may not use (78 atoms): 71 s on 4 vCPUs (Intel Xeon).", "r²SCAN+rVV10 single point, 2 runs (78 atoms, spin-polarised): 14 s (12 k-points) and 35 s (16 k-points) on 16 vCPUs.", "r²SCAN+rVV10 relaxation, 5 runs (78 atoms): from 25 s (16 k-points, 2 steps) to 71 s (12 k-points, 14 steps) on 16 vCPUs (Intel Xeon), summing to 3.3 min.", "r²SCAN+rVV10 single point with band energies, 2 runs (78 atoms, 16 k-points, bands at 45 k-points): 54 to 56 s each on 16 vCPUs (Intel Xeon).", "Together these used 99 vCPU-minutes."]}}